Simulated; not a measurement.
{"formula": "HfRu6Ga5", "space_group": "Cmmm", "property": "electric field gradients and quadrupole couplings", "method": {"name": "r²SCAN", "program": "dft", "known_error": "In our tests on 74 crystals, 83 quadrupole couplings of various elements lay typically 10% from the measured ones, and within 25% four times in five, though small ones can be far off."}, "notes": ["The gradients are for atoms at rest. Vzz is the tensor's principal value of largest size. A coupling is the size of eQVzz/h, for the isotope's tabulated quadrupole moment Q (Stone, IAEA, INDC(NDS)-0833, 2021). A site's number counts its element's sites in the structure's order.", "Spin–orbit coupling is left out, which can move the gradients at and beside Hf. In our tests it moved some heavy elements' by next to nothing, and Bi's in Bi₂Se₃ by over half."], "caution": "Some of these results are doubtful; see the notes after them.", "structure": {"cell": {"a": 4.307, "b": 12.852, "c": 6.085}, "sites": [["Hf", "2a", 0, 0, 0], ["Ru", "4l", 0, 0.5, 0.265], ["Ru", "8n", 0, 0.173, 0.2536], ["Ga", "2d", 0, 0, 0.5], ["Ga", "4i", 0, 0.3379, 0], ["Ga", "4j", 0, 0.3348, 0.5]], "relaxed_in": "r²SCAN", "starting_structure": "a calculated one from the Alexandria database"}, "values": {"sites": {"Hf": {"Vzz_1e21_V_per_m2": null}, "Ru1": {"Vzz_1e21_V_per_m2": -1.72, "asymmetry": 0.19, "isotope": "101Ru", "quadrupole_coupling_size_MHz": 19.1, "highest_NQR_line_MHz": 5.7}, "Ru2": {"Vzz_1e21_V_per_m2": 1.61, "asymmetry": 0.41, "isotope": "101Ru", "quadrupole_coupling_size_MHz": 17.9, "highest_NQR_line_MHz": 5.2}, "Ga1": {"Vzz_1e21_V_per_m2": 3.2, "asymmetry": 0.99, "isotope": "69Ga", "quadrupole_coupling_size_MHz": 13.2, "highest_NQR_line_MHz": 7.61}, "Ga2": {"Vzz_1e21_V_per_m2": 1.73, "asymmetry": 0.36, "Vzz_axis": "along c", "isotope": "69Ga", "quadrupole_coupling_size_MHz": 7.14, "highest_NQR_line_MHz": 3.65}, "Ga3": {"Vzz_1e21_V_per_m2": -1.29, "asymmetry": 0.43, "Vzz_axis": "along b", "isotope": "69Ga", "quadrupole_coupling_size_MHz": 5.34, "highest_NQR_line_MHz": 2.75}}}, "ground_state": {"method": "r²SCAN", "program": "dft", "energy_above_hull_meV_per_atom": 0, "magnetic_order": "none"}, "notes_on_the_results": {"notes": ["In 10²¹ V/m², Vzz comes out as −0.55 (asymmetry 0.18) at Hf. That isn't given as a value, since it changes much with the k-points.", "By Löwdin's projections, Ga1's p orbital along the axis of Vzz holds 0.70 electrons, and the two across it 0.76 each on average; Ga2's p orbital along the axis of Vzz holds 0.71 electrons, and the two across it 0.77 each on average; Ga3's p orbital along the axis of Vzz holds 0.74 electrons, and the two across it 0.73 each on average. These counts move charge from anions to cations, so they compare only between sites with like neighbours, and to about 0.03 electron. In our tests an imbalance of under 0.2 electron followed the gradient poorly.", "At Ru1 and Ru2, a coarser mesh of k-points may change the gradient by up to a quarter, or by 0.04 × 10²¹ V/m² where it is small.", "Where the asymmetry is near 1, Vzz's sign and axis say little."]}, "run_times": {"this_property": ["r²SCAN single point with electric field gradients, 2 runs (12 atoms): 12 s (540 k-points) and 21 s (1,050 k-points) on 16 vCPUs (AMD EPYC).", "r²SCAN single point (12 atoms, 540 k-points): 13 s on 16 vCPUs (AMD EPYC).", "Together these used 12 vCPU-minutes."]}}